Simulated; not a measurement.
{"formula": "YSc2N3", "space_group": "P-3m1", "property": "point defect", "of": {"defect": "interstitial H"}, "method": {"name": "HSE06 supercell at one k-point, with the atoms held where r²SCAN left them after a search in PBEsol, and corrected for its size", "program": "VASP 6.6.1, with our DFT code for the band gap and the permittivities, and pydefect 0.10.1 for the correction", "known_error": "Hydrogen's levels were 0.09 eV from measured ones on average in eight semiconductors."}, "notes": ["Charges from +1 to −1 were calculated, in a supercell of 54 atoms whose images lie 9.8 Å apart. There, at one mean-value k-point, away from Γ, VASP relaxed twelve defect structures with PBEsol, and then, with r²SCAN, the best at each charge that the defect held. A relaxation stops, often at its first step in the second functional, once it is predicted to gain under 4 meV more in the first or 8 meV in the second, and that gain is counted. One that runs out of steps may have up to 50 meV left. The size correction (after Kumagai and Oba) uses a static permittivity of 59.", "Only its likeliest places were calculated, so a lower one may have been missed. Only the nearest neighbours are listed, so longer bonds may be left out.", "A shallow level's depth isn't the hybrid's own, since the model takes its mass and permittivity from the study in r²SCAN."], "caution": "Some of these results are doubtful; see the notes after them.", "values": {"host_band_gap_eV": 0.91, "stable_charges": [1, 0], "transition_levels": [{"charges": "+1/0", "above_valence_band_eV": 0.91, "below_conduction_band_eV": 0.0, "kind": "shallow donor"}]}, "structure": {"cell": {"a": 3.278, "c": 8.029}, "sites": [["Y", "1a", 0, 0, 0], ["Sc", "2d", "1/3", "2/3", 0.3404], ["N", "1b", 0, 0, 0.5], ["N", "2d", "1/3", "2/3", 0.8198]], "relaxed_in": "r²SCAN", "starting_structure": "a calculated one from the Open Quantum Materials Database"}, "ground_state": {"method": "r²SCAN", "program": "our DFT code", "energy_above_hull_meV_per_atom": 54, "magnetic_order": "none"}, "notes_on_the_results": {"notes": ["VASP then ran HSE06 on two of the defect's structures and on the perfect cell, with the atoms held. Those are the states that were stable in r²SCAN or might become so, and the hybrid hasn't tested any other charge. The valence-band top is the perfect cell's highest level, moved by r²SCAN's step from its k-point to the true top, and the gap of 0.9 eV is HSE06's by our DFT code.", "As the Fermi level rises through the gap, the defect's charge goes from +1 to 0. (+1/0) is shallow: no deeper state of its electron was found, and a hydrogen-like model with a calculated band mass of 0.24 free-electron masses binds it by under 0.01 eV. No negative state was found to be stable in the gap.", "Counting from the valence-band top, the study from r²SCAN's energies, in the same gap, has (+1/0) shallow, under 0.01 eV from the conduction-band bottom by a hydrogen-like model.", "At a charge of +1, it has 1 N at 1.02 Å.", "In HSE06 some of the charge is in a band at a charge of 0, so that state is left out.", "These further numbers aren't settled. A state at a charge of 0 isn't counted, since some of the charge is in a band. If it is counted, then by HSE06's own states, at +1 and 0, (+1/0) lies 1.09 eV inside the conduction band. The energy of so spread an electron depends on the cell. At its one k-point, the perfect crystal's lowest empty level lies 1.41 eV above the conduction-band bottom, and the electron gains up to 0.19 eV by exchange with itself.", "The remaining notes are on the crystal's structure and ground state.", "In r²SCAN, a gap as narrow as this crystal's is often half the real one, or less."]}, "run_times": {"this_property": ["Our DFT code, r²SCAN single point (6 atoms, 144 k-points): 7 s on 4 vCPUs (Intel Xeon Platinum 8488C).", "Our DFT code, HSE06 single point with band energies (6 atoms, 243 k-points, bands at 1 k-point): 19 s on 16 vCPUs (AMD EPYC).", "Our DFT code, r²SCAN single point with band energies (6 atoms, 243 k-points, bands at 4 k-points): 4 s on 4 vCPUs (Intel Xeon 6975P-C).", "Our DFT code, r²SCAN DFPT Γ-point phonons, permittivity and Born charges with their ground state (6 atoms, 400 k-points, 1,176-point k-mesh for the density and further k-points of its own for the field's response): 26 s on 16 vCPUs (AMD EPYC).", "pydefect, finite-size charge corrections, 13 runs: 2 to 3 s each on 4 vCPUs, summing to 28 s.", "Its runs, timed or not, include those on the perfect crystal, and the semilocal search for the defect's structures."]}}